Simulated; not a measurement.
{"formula": "Cs2TiF6", "space_group": "Fm-3m", "property": "spin–orbit splittings at the band edges", "method": {"name": "r²SCAN with spin–orbit coupling", "program": "dft", "known_error": "In our tests on 11 semiconductors with no atom heavier than tellurium, r²SCAN's split-off energies were typically 5% under the measured ones (in Carrier and Wei, arXiv:cond-mat/0403409), while its gaps are usually too narrow, and its spin splittings have had only one test against measurement (Sakano et al., arXiv:1205.3005)."}, "notes": ["The bands, and so the gap, were made self-consistent with spin–orbit coupling, with no atom moved.", "The crystal has an inversion, which with time reversal keeps every level twofold, so no band's spins are split.", "Coordinates of k are in the reciprocal axes of the conventional cell.", "The remaining notes are on the crystal's structure and ground state.", "The gap of a halide in r²SCAN is typically 25 to 35% too narrow, by our tests."], "structure": {"cell": {"a": 9.034}, "sites": [["Cs", "8c", 0.25, 0.25, 0.25], ["Ti", "4a", 0, 0, 0], ["F", "24e", 0.2074, 0, 0]], "relaxed_in": "r²SCAN", "starting_structure": "a calculated one from the Materials Cloud three-dimensional crystals database, as copied in the data set Massive Atomic Diversity"}, "values": {"r²SCAN_gap_without_the_coupling_eV": 5.68, "r²SCAN_gap_with_the_coupling_eV": 5.66, "valence_top_at": "near k = (0.17, 0.17, 0.17)", "conduction_bottom_at": "X", "valence_spin_splitting_meV": 0, "valence_spin_splitting_coefficient_α_eV_Å": 0, "conduction_spin_splitting_meV": 0, "conduction_spin_splitting_coefficient_α_eV_Å": 0}, "ground_state": {"method": "r²SCAN", "program": "dft", "energy_above_hull_meV_per_atom": 7, "magnetic_order": "none"}, "notes_on_the_results": {"notes": ["Without the coupling, the valence edge at Γ is a threefold level. With it, the second pair of levels there lies under 1 meV lower than the first, and the third 32 meV lower. The closest fit to one threefold level has a split-off energy of 32 meV. That doesn't count as a value, since without the coupling another level lies only 250 meV beyond it, and may be among those pairs.", "Without the coupling, the conduction edge at X has three levels within 92 meV. With it, the second pair of levels there lies 82 meV higher than the first, and the third 110 meV higher. The closest fit to one threefold level has a split-off energy of 38 meV, with the reverse of the coupling's sign in p orbitals. That doesn't count as a value, since unrelated levels can fit so small an energy by chance.", "The remaining notes are on the crystal's structure and ground state.", "The crystal lies 7 meV per atom above another structure of this formula, a measured one (COD 1567265) in space group P-3m1."]}, "run_times": {"this_property": ["r²SCAN+SOC single point with band energies (9 atoms, 4×4×4 k-mesh, with a search for the band edges over many further k-points): 6 s on 16 vCPUs (AMD EPYC)."]}}